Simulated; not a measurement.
{"formula": "Cs5Tl2Br12", "space_group": "P-1", "property": "electric field gradients and quadrupole couplings", "method": {"name": "r²SCAN+rVV10", "program": "dft", "known_error": "In our tests on 74 crystals, none a known magnet or with a U, 83 quadrupole couplings lay typically 10% from the measured ones, but small ones can be far off, and in four salts with nearly degenerate d orbitals Fe's Mössbauer splittings were mostly 1.6 to 3 times too large."}, "notes": ["The gradients are for atoms at rest. Vzz is the tensor's principal value of largest size. A coupling is the size of eQVzz/h, for the isotope's tabulated quadrupole moment Q (Stone, IAEA, INDC(NDS)-0833, 2021). A site's number counts its element's sites in the structure's order.", "Spin–orbit coupling is left out, which can move the gradients at and beside Tl. In our tests it moved some heavy elements' by next to nothing, and Bi's in Bi₂Se₃ by over half.", "We haven't compared a gradient at Tl with measurement, so the known error doesn't cover it.", "The gradients are those of the magnetic state, whose order, uneven filling of the orbitals or slight distortion can give a site a gradient or an asymmetry that the structure's symmetry forbids. Where it makes a site's atoms differ, the largest is given. An NQR line leaves out the hyperfine field of that order, which would split it.", "The remaining notes are on the crystal's structure and ground state.", "Where the moments lie on non-metals, the gap in r²SCAN+rVV10 can be far narrower than a hybrid functional's.", "r²SCAN+rVV10 can choose the wrong magnetic order, or give one to a crystal that really has none."], "caution": "Some of these results are doubtful; see the notes after them.", "structure": {"cell": {"a": 10.472, "b": 9.54, "c": 10.2, "alpha": 66.55, "beta": 74.63, "gamma": 58.86}, "sites": [["Cs", "1a", 0, 0, 0], ["Cs", "2i", 0.2818, 0.1972, 0.4182], ["Cs", "2i", 0.3661, 0.2946, 0.8907], ["Tl", "2i", 0.2348, 0.73, 0.3977], ["Br", "2i", 0.0626, 0.06, 0.2956], ["Br", "2i", 0.0555, 0.5627, 0.0672], ["Br", "2i", 0.1219, 0.5417, 0.59], ["Br", "2i", 0.3243, 0.6073, 0.1836], ["Br", "2i", 0.3807, 0.9637, 0.8059], ["Br", "2i", 0.4397, 0.7247, 0.4998]], "relaxed_in": "r²SCAN+rVV10", "starting_structure": "a calculated one from the Alexandria database"}, "values": {"sites": {"Cs1": {"Vzz_1e21_V_per_m2": 3.79, "asymmetry": 0.31, "isotope": "133Cs", "quadrupole_coupling_size_MHz": 0.314, "highest_NQR_line_MHz": 0.067}, "Cs2": {"Vzz_1e21_V_per_m2": -2.87, "asymmetry": 0.29, "isotope": "133Cs", "quadrupole_coupling_size_MHz": 0.238, "highest_NQR_line_MHz": 0.051}, "Cs3": {"Vzz_1e21_V_per_m2": 5.54, "asymmetry": 0.86, "isotope": "133Cs", "quadrupole_coupling_size_MHz": 0.459, "highest_NQR_line_MHz": 0.091}, "Tl": {"Vzz_1e21_V_per_m2": 9.2, "asymmetry": 0.99}, "Br1": {"Vzz_1e21_V_per_m2": 43.2, "asymmetry": 0.08, "Vzz_axis": "towards a neighbouring Tl", "isotope": "79Br", "quadrupole_coupling_size_MHz": 323, "highest_NQR_line_MHz": 161}, "Br2": {"Vzz_1e21_V_per_m2": 46.0, "asymmetry": 0.05, "Vzz_axis": "towards a neighbouring Br", "isotope": "79Br", "quadrupole_coupling_size_MHz": 343, "highest_NQR_line_MHz": 172}, "Br3": {"Vzz_1e21_V_per_m2": 45.3, "asymmetry": 0.07, "Vzz_axis": "towards a neighbouring Tl", "isotope": "79Br", "quadrupole_coupling_size_MHz": 338, "highest_NQR_line_MHz": 169}, "Br4": {"Vzz_1e21_V_per_m2": 41.8, "asymmetry": 0.1, "Vzz_axis": "towards a neighbouring Tl", "isotope": "79Br", "quadrupole_coupling_size_MHz": 312, "highest_NQR_line_MHz": 156}, "Br5": {"Vzz_1e21_V_per_m2": -3.48, "asymmetry": 0.49, "Vzz_axis": "at 31° to its shortest bond (to Cs)", "isotope": "79Br", "quadrupole_coupling_size_MHz": 25.9, "highest_NQR_line_MHz": 13.5}, "Br6": {"Vzz_1e21_V_per_m2": 42.7, "asymmetry": 0.02, "Vzz_axis": "towards a neighbouring Tl", "isotope": "79Br", "quadrupole_coupling_size_MHz": 319, "highest_NQR_line_MHz": 159}}}, "ground_state": {"method": "r²SCAN+rVV10", "program": "dft", "energy_above_hull_meV_per_atom": 109, "magnetic_order": "ferromagnetic", "kind_of_order_is_decided_in_this_method": false}, "notes_on_the_results": {"notes": ["By Löwdin's projections, Br1's p orbital along the axis of Vzz holds 1.52 electrons, and the two across it 1.88 each on average; Br2's p orbital along the axis of Vzz holds 1.47 electrons, and the two across it 1.88 each on average; Br3's p orbital along the axis of Vzz holds 1.50 electrons, and the two across it 1.87 each on average. These counts move charge from anions to cations, so they compare only between sites with like neighbours, and to about 0.03 electron. In our tests such counts followed large changes of a gradient, but not always those of about 10%.", "Where the asymmetry is near 1, Vzz's sign and axis say little.", "The remaining notes are on the crystal's structure and ground state.", "The crystal's relaxation moved far from the starting structure.", "The magnetic order is undecided, since the lowest states are too close to rank with confidence.", "The gap depends on the order: in r²SCAN+rVV10 and on the same k-points, another state, with opposed spins and no net moment, has a gap that is 0.08 eV wider."]}, "run_times": {"this_property": ["r²SCAN+rVV10 single point with electric field gradients (19 atoms, 4×4×4 k-mesh, spin-polarised): 1.9 min on 16 vCPUs (Intel Xeon).", "r²SCAN+rVV10 single point (19 atoms, 4×4×4 k-mesh, spin-polarised): 2.4 min on 16 vCPUs (Intel Xeon).", "Together these used 68 vCPU-minutes."]}}